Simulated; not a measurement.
{"formula": "Fe9Co7", "space_group": "Pm-3m", "property": "electric field gradients and quadrupole couplings", "method": {"name": "r²SCAN", "program": "dft", "known_error": "In our tests on 74 crystals, none a known magnet or with a U, 83 quadrupole couplings lay typically 10% from the measured ones, but small ones can be far off, and in four salts with nearly degenerate d orbitals Fe's Mössbauer splittings were mostly 1.6 to 3 times too large."}, "notes": ["The gradients are for atoms at rest. Vzz is the tensor's principal value of largest size. A coupling is the size of eQVzz/h, for the isotope's tabulated quadrupole moment Q (Stone, IAEA, INDC(NDS)-0833, 2021). A site's number counts its element's sites in the structure's order.", "The gradients are those of the magnetic state, whose order, uneven filling of the orbitals or slight distortion can give a site a gradient or an asymmetry that the structure's symmetry forbids. Where it makes a site's atoms differ, the largest is given. An NQR line leaves out the hyperfine field of that order, which would split it.", "The remaining notes are on the crystal's structure and ground state.", "r²SCAN can give a metal moments that are too large, or that the real one lacks, and can choose the wrong order."], "values": {"sites": {"Fe1": {"Vzz_1e21_V_per_m2": 0.0}, "Fe2": {"Vzz_1e21_V_per_m2": -1.27, "asymmetry": 0.0}, "Co1": {"Vzz_1e21_V_per_m2": 0.0}, "Co2": {"Vzz_1e21_V_per_m2": -0.34, "asymmetry": 0.0, "Vzz_axis": "along ⟨100⟩", "isotope": "59Co", "quadrupole_coupling_size_MHz": 3.41, "highest_NQR_line_MHz": 0.731}, "Co3": {"Vzz_1e21_V_per_m2": -0.98, "asymmetry": 0.0, "Vzz_axis": "along ⟨100⟩", "isotope": "59Co", "quadrupole_coupling_size_MHz": 9.98, "highest_NQR_line_MHz": 2.14}}}, "structure": {"cell": {"a": 5.677}, "sites": [["Fe", "1a", 0, 0, 0], ["Fe", "8g", 0.2504, 0.2504, 0.2504], ["Co", "1b", 0.5, 0.5, 0.5], ["Co", "3c", 0, 0.5, 0.5], ["Co", "3d", 0.5, 0, 0]], "relaxed_in": "r²SCAN", "starting_structure": "a calculated one from the Materials Project"}, "ground_state": {"method": "r²SCAN", "program": "dft", "energy_above_hull_meV_per_atom": 0, "magnetic_order": "ferromagnetic"}, "notes_on_the_results": {"notes": ["By Löwdin's projections, Co2's d orbitals hold 7.79 electrons, and dxy + dx²−y² − (dxz + dyz)/2 − dz² is 0.00, with z along the axis of Vzz; Co3's d orbitals hold 7.78 electrons, and dxy + dx²−y² − (dxz + dyz)/2 − dz² is −0.01, with z along the axis of Vzz. These counts move charge from anions to cations, so they compare only between sites with like neighbours, and to about 0.03 electron. A positive imbalance makes Vzz more positive, but uneven p orbitals, which aren't counted, often outweigh it.", "At Fe2, a coarser mesh of k-points may change the gradient by up to a quarter, or by 0.04 × 10²¹ V/m² where it is small."]}, "run_times": {"this_property": ["r²SCAN single point with electric field gradients (16 atoms, 11×11×11 k-mesh, spin-polarised): 36 s on 16 vCPUs (AMD EPYC).", "r²SCAN single point with electric field gradients (16 atoms, 500 k-points, spin-polarised): 76 s on 4 vCPUs (AMD EPYC).", "r²SCAN single point (16 atoms, 500 k-points, spin-polarised): 83 s on 4 vCPUs (AMD EPYC).", "Together these used 20 vCPU-minutes."]}}